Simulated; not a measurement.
{"property": "binding energies and charge levels of a defect pair", "host": "rutile SnO₂", "formula": "SnO2", "space_group": "P4_2/mnm", "defect": "In on a site of Sn next to an interstitial H", "symbol": "In_Sn–H_i", "method": "The defects' values and the gaps are calculated by DFT, and not measured. The main ones are the hybrid HSE06's, with PBE0's and r²SCAN's beside them where those were obtained. The program is the DFT code, a plane-wave PAW code, at 420 eV, with one mean-value k-point in each supercell. In every functional the cell is held at r²SCAN's lattice, and the host's sites and the distances between them are r²SCAN's. At each charge r²SCAN relaxed many starts in the small cell (sites, bonds made or broken, spins and random moves), and the best of those in the main cell. HSE06 then relaxed the best few at the charges that might be stable, with further starts where a carrier might settle on one atom. PBE0, whose gap is wider, relaxed HSE06's lowest states again. Charged cells have Kumagai and Oba's correction (Phys. Rev. B 89, 195205), by our own code, with the static permittivity. Band edges are the perfect crystal's in the same functional, a hybrid's from a coarse mesh plus r²SCAN's change to a fine one, and they aren't shifted to the measured gap. As a check of the size, r²SCAN's lowest structures were relaxed again in the large cell. There is no spin–orbit coupling, dispersion term or vibrational energy. Each run's spin is collinear and fixed. Open shells with no net spin were tried only on dangling bonds in a covalent crystal, or where some moments had turned over by themselves. Holes on separate anions were mostly tried only with parallel spins, so their net spin is undecided.", "known_error": "Against 60 measured levels of pairs, most of them in Si and none a deep one in an oxide, this method's HSE06 missed by 0.09 eV on average and by at most 0.42, so close levels or spins may be in the wrong order, and 14 of the 60 came out metastable or at or beyond a band's edge. Against 18 measured binding energies HSE06 missed by 0.21 eV on average and by at most 0.74, nearly always binding too strongly. Other functionals' values weren't checked against measurements. Levels in wide-gap oxides and nitrides are probably less sure, since they move with the share of exact exchange. The large cell moved about 95% of r²SCAN's levels and bindings by 0.09 eV or less, though it tends to move a layered host's further. Searching 61 defects again, with three times the random moves, found a lower state in HSE06 for 5 of them, by 0.2 to 0.5 eV, and at 7 of 183 stable charges.", "definitions": "The two parts are nearest neighbours of their kinds of site, and an interstitial lies beside its partner or on an atom beside it. A binding energy is the separate parts' energy less the pair's, so it's positive where they attract. At a fixed charge the parts share it in the cheapest way that their counted states allow, which may leave a hole (h⁺) or an electron (e⁻) to the crystal. At a given Fermi level each has its own stable charge, and electrons come and go at that level. A neutral defect is the lowest of its neutral state and its charged ones with their carriers given to the crystal, at the band's edge or self-trapped. Each charge has the lowest sites, shape and spin that were found for it, so a level may join states on unlike sites. Levels are thermodynamic. Stable charges, structures and unlabelled values are HSE06's. A level at or just beyond an edge is of a localised state, and may lie inside the real gap, above all where HSE06's is too narrow. Another functional's values are for the same charges, from its own valence band, and may lie outside its own gap. They're left out where no such state was obtained in it, or its lowest isn't counted. A state isn't counted if a carrier has over 30% of its weight spread on the far half of the atoms, so shallow, hydrogen-like levels are missing, and such a donor or acceptor shows as charged across the gap. Nor is one in which the host breaks down at an extreme charge, by joining its anions with more holes than the parts bring or by further atoms leaving their sites, though most that have a milder charge's shape do count, as do most pairs with v_O at +2. Such states weren't searched in full. A state's energy is its cell's less the perfect cell's, with its electrons exchanged at the valence band's top and no reservoir for its atoms. Its nearest atoms are in Å from its middle. An atom's moment is the spin in its share of the cell, which can be a neighbour's dangling bond's. A small v is a vacancy.", "notes_with_values_in_HSE06_unless_they_name_another_method": [], "band_gap_eV": {"HSE06": 2.84, "PBE0": 3.55, "r2SCAN": 1.77}, "binding_energies": {"at_fixed_charge": [{"reaction": "In_Sn(0) + H_i(+1) → In_Sn–H_i(+1)", "binding_eV": {"HSE06": 0.35, "PBE0": 0.35}}, {"reaction": "In_Sn(-1) + H_i(+1) → In_Sn–H_i(0)", "binding_eV": {"HSE06": 0.63, "PBE0": 0.63, "r2SCAN": 0.63, "r2SCAN_in_the_large_cell": 0.64}}], "by_fermi_level_in_HSE06": [{"fermi_level": "the valence band's top", "reaction": "In_Sn(+1) + H_i(+1) + e⁻ → In_Sn–H_i(+1)", "binding_eV": {"HSE06": 0.09}}, {"fermi_level": "mid-gap", "reaction": "In_Sn(-1) + H_i(+1) → In_Sn–H_i(0)", "binding_eV": {"HSE06": 0.63}}, {"fermi_level": "the conduction band's bottom", "reaction": "In_Sn(-1) + H_i(+1) → In_Sn–H_i(0)", "binding_eV": {"HSE06": 0.63}}], "between_neutral_defects_in_HSE06": {"binding_eV": {"HSE06": 2.94}, "with_their_carriers_in_the_crystal": ["H_i(+1)"]}}, "stable_charges_in_HSE06": [1, 0], "charge_transition_levels": [{"transition": "(+1/0)", "above_valence_band_eV": {"HSE06": 0.25, "PBE0": 0.64}, "below_conduction_band_in_HSE06_eV": 2.59}], "parts_alone": {"In_Sn": {"stable_charges_in_HSE06": [1, 0, -1], "charge_transition_levels": [{"transition": "(+1/0)", "above_valence_band_eV": {"HSE06": 0.27, "PBE0": 0.66}, "below_conduction_band_in_HSE06_eV": 2.57}, {"transition": "(0/-1)", "above_valence_band_eV": {"HSE06": 0.53, "PBE0": 0.92}, "below_conduction_band_in_HSE06_eV": 2.31}]}, "H_i": {"stable_charges_in_HSE06": [1], "charge_transition_levels": []}}, "states": [{"method": "HSE06", "charge": 2, "stable_for_fermi_levels_eV": null, "net_spin_μB": 2, "structure": "One In lies 0.31 Å from a 6-fold site of Sn, with 6 O at 2.04 to 2.30 Å and 1 H at 2.59 Å. One H lies between the sites, with 1 O at 0.98 Å. Those two atoms are 2.59 Å apart. Its largest moments, in μB, are 0.91 on O and 0.90 on O.", "energy_eV": {"HSE06": 410.802}, "of_which_Kumagai_Oba_correction_eV": 0.591}, {"method": "HSE06", "charge": 1, "stable_for_fermi_levels_eV": [0.0, 0.25], "net_spin_μB": 1, "structure": "One In lies on a 6-fold site of Sn, with 6 O at 2.06 to 2.31 Å and 1 H at 2.60 Å. One H lies between the sites, with 1 O at 0.97 Å. Those two atoms are 2.60 Å apart. Its largest moments, in μB, are 0.90 on O.", "energy_eV": {"HSE06": 410.536}, "of_which_Kumagai_Oba_correction_eV": 0.153, "nearest_atoms": ["In 0.16 -1.01 -0.80", "H -0.16 1.01 0.80", "O -0.81 0.28 0.85", "O 0.96 -1.81 0.92", "O 0.97 -1.81 -2.53", "O -1.51 -2.28 -0.81", "O 1.46 0.67 -0.79", "O 0.85 2.93 0.80", "O -0.94 0.12 -2.46", "O 1.46 0.63 2.38", "Sn -2.51 1.62 0.80", "O -1.48 2.46 -0.80", "Sn 0.06 -0.89 2.46", "O -1.50 2.49 2.38", "Sn 2.43 1.57 0.79"], "next_state_found": {"method": "HSE06", "higher_by_eV": {"HSE06": 0.12}, "net_spin_μB": 1, "structure": "One In lies on a 6-fold site of Sn, with 6 O at 2.09 to 2.23 Å and 1 H at 2.60 Å. One H lies between the sites, with 1 O at 0.98 Å. Those two atoms are 2.60 Å apart. Its largest moments, in μB, are 0.88 on O."}}, {"method": "HSE06", "charge": 0, "stable_for_fermi_levels_eV": [0.25, 2.84], "net_spin_μB": 0, "structure": "One In lies on a 6-fold site of Sn, with 6 O at 2.09 to 2.30 Å and 1 H at 2.61 Å. One H lies between the sites, with 1 O at 0.98 Å. Those two atoms are 2.61 Å apart.", "energy_eV": {"HSE06": 410.787}, "of_which_Kumagai_Oba_correction_eV": 0, "nearest_atoms": ["In 0.11 -0.98 -0.86", "H -0.11 0.98 0.86", "O -0.76 0.25 0.88", "O 1.01 -1.87 -2.52", "O -1.47 -2.37 -0.79", "O 0.98 -1.85 0.87", "O 1.54 0.60 -0.78", "O -0.88 0.04 -2.46", "O 0.91 2.86 0.81", "O 1.51 0.56 2.39", "Sn -2.46 1.56 0.80", "O -1.46 2.43 2.39", "Sn 0.12 -0.97 2.46", "O -1.43 2.41 -0.78", "Sn 2.50 1.49 0.79"], "next_state_found": {"method": "HSE06", "higher_by_eV": {"HSE06": 0.07}, "net_spin_μB": 0, "structure": "One H lies between the sites, with 1 O at 0.98 Å. One In lies on a 6-fold site of Sn, with 6 O at 2.05 to 2.27 Å and 1 H at 2.43 Å. Those two atoms are 2.43 Å apart."}}], "search": {"charges_tried": [-2, -1, 0, 1, 2], "r2SCAN_relaxations_in_the_small_cell": 245, "r2SCAN_relaxations_in_the_main_cell": 12, "HSE06_relaxations": 11}, "host_crystal": {"lattice": "relaxed in r²SCAN", "primitive_cell_Å": ["0.0000 0.0000 3.2003", "4.7600 0.0000 0.0000", "0.0000 4.7600 0.0000"], "atoms_Å": ["Sn 0.0000 0.0000 0.0000", "Sn 2.3800 2.3800 1.6002", "O 1.4560 1.4560 0.0000", "O 3.3040 3.3040 0.0000", "O 0.9240 3.8361 1.6002", "O 3.8361 0.9240 1.6002"], "static_permittivity_in_r2SCAN_xx_yy_zz": [11.9, 11.9, 9.6], "supercells": {"small": {"atoms": 72, "nearest_image_Å": 9.6}, "main": {"atoms": 120, "nearest_image_Å": 12.4, "matrix": [[-2, 2, -1], [2, -1, -2], [-2, -2, 1]], "k_point": [0.188, -0.23, 0.25]}, "large": {"atoms": 288, "nearest_image_Å": 16.5}}}, "run_times": ["search of many r²SCAN relaxations, four at a time, in the small cell, 8 runs (72 to 73 atoms): 672 to 1,062 s each on 16 vCPUs (AMD EPYC).", "r²SCAN relaxation, in the main cell, 13 runs: 39 to 196 s each on 8 vCPUs (AMD EPYC, Intel Xeon).", "HSE06 band edges, in the primitive cell (6 atoms): 9 s on 32 vCPUs (AMD EPYC).", "r²SCAN band edges, in the primitive cell, 2 runs (6 atoms): 8 s each on 32 vCPUs (AMD EPYC).", "HSE06 relaxation, in the main cell, 12 runs: 6 to 16 s each on one H100.", "r²SCAN relaxation, in the large cell, 2 runs: 4 to 6 s each on one H100.", "PBE0 relaxation, in the main cell, 3 runs: 6 to 8 s each on one H100.", "PBE0 band edges, in the primitive cell (6 atoms): 8 s on 32 vCPUs (AMD EPYC)."]}